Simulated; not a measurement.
{"formula": "Zn4MnO5", "space_group": "P3m1", "property": "spontaneous polarisation and its reversal", "method": {"name": "r²SCAN+U (U = 1.7 eV on Mn), with a search for a non-polar structure from which the Berry phase could be followed, at 0 K", "program": "The DFT code, with our own scripts for that search", "known_error": "The error of these figures isn't known, since our tests against measurement counted no such run."}, "notes": ["Of six far references that were found, DFT was given only the two that a learned potential, PET-OMat, chose after relaxing each itself. No value here is the potential's.", "References were sought only in the cell of the crystal's magnetic order. An antipolar order that needs a larger cell wasn't tried, and could lie far lower, even below the crystal.", "The search can miss a real ferroelectric, as in our tests it did NaNO₂, which reverses by turning its groups.", "The remaining notes are on the crystal's structure and ground state.", "A non-collinear magnetic order, of which none was calculated, may be lower.", "In our tests on oxides of divalent Mn or Ni, the gap in r²SCAN with a U was mostly too narrow, by up to 1.8 eV.", "r²SCAN+U can choose the wrong magnetic order, or give one to a crystal that really has none."], "caution": "Some of these results are doubtful; see the notes after them.", "values": {"spontaneous_polarisation_μC_per_cm2": null, "switching_barrier_upper_bound_meV_per_atom": null, "polar_well_depth_upper_bound_meV_per_atom": null, "ideal_switching_field_upper_bound_MV_per_cm": null}, "structure": {"cell": {"a": 3.252, "c": 26.411}, "sites": [["Zn", "1a", 0, 0, 0], ["Zn", "1a", 0, 0, 0.1965], ["Zn", "1a", 0, 0, 0.3929], ["Zn", "1a", 0, 0, 0.5893], ["Zn", "1a", 0, 0, 0.7946], ["Zn", "1b", "1/3", "2/3", 0.0982], ["Zn", "1b", "1/3", "2/3", 0.2947], ["Zn", "1b", "1/3", "2/3", 0.4912], ["Mn", "1b", "1/3", "2/3", 0.6917], ["Mn", "1b", "1/3", "2/3", 0.897], ["O", "1a", 0, 0, 0.1216], ["O", "1a", 0, 0, 0.3181], ["O", "1a", 0, 0, 0.5145], ["O", "1a", 0, 0, 0.7201], ["O", "1a", 0, 0, 0.9254], ["O", "1b", "1/3", "2/3", 0.0234], ["O", "1b", "1/3", "2/3", 0.2199], ["O", "1b", "1/3", "2/3", 0.4163], ["O", "1b", "1/3", "2/3", 0.6131], ["O", "1b", "1/3", "2/3", 0.8184]], "relaxed_in": "r²SCAN+U (U = 1.7 eV on Mn)", "starting_structure": "a calculated one from the Materials Project"}, "ground_state": {"method": "r²SCAN+U", "program": "dft", "energy_above_hull_meV_per_atom": 8, "magnetic_order": "antiferromagnetic"}, "notes_on_the_results": {"notes": ["This run failed a check, so its figures are only in these notes, as calculated, and aren't given as values. The non-polar structure that was found is so distant that, without a firm path to it, it says little of the polar well.", "No polarisation or barrier is given. The reference is a non-polar structure halfway to the reversed crystal, but it came out with no gap, or one under 0.15 eV, which in a magnet may be a failing of the calculation. Each atom is taken straight to a nearby place of its kind in the reversed copy, so routes on which a group turns far, and most on which layers slide, aren't tried.", "Relaxed with its symmetry held, the reference has space group P4/mmm, and came out 86.3 meV per atom above the crystal.", "With its own axes and origin, it has a = 3.049 Å and c = 21.501 Å, with Zn at 1a (0, 0, 0), Zn at 1d (0.5, 0.5, 0.5), Zn at 2g (0, 0, 0.2056), Zn at 2g (0, 0, 0.4019), Zn at 2h (0.5, 0.5, 0.304), Mn at 2h (0.5, 0.5, 0.1031), O at 1b (0, 0, 0.5), O at 1c (0.5, 0.5, 0), O at 2g (0, 0, 0.1029), O at 2g (0, 0, 0.3038), O at 2h (0.5, 0.5, 0.2062) and O at 2h (0.5, 0.5, 0.402).", "This reference did relax, but we give no depth for the polar well where a calculation on its route failed or is in doubt.", "The search found only far references, which take a large shear, or a shift of over 1.2 Å for some atom or 0.56 Å as a root mean square. A real crystal may well not switch by so long a route.", "The remaining notes are on the crystal's structure and ground state.", "In its magnetic order, a distortion shifts atoms by up to 0.05 Å, which is averaged out in the structure that is given."]}, "run_times": {"this_property": ["The learned potential PET-OMat, screening of polarisation-switching paths (80 atoms, 6 paths): 1.9 min on 4 vCPUs (AMD EPYC).", "r²SCAN+U relaxation, 4 runs (80 atoms, spin-polarised): from 2.9 min (48 k-points, 5 steps) to 4.2 min (48 k-points, 6 steps) on 16 vCPUs (AMD EPYC), summing to 14 min.", "r²SCAN+U single point, 2 runs (80 atoms, spin-polarised): 1.8 min (128 k-points) and 2.3 min (112 k-points) on 16 vCPUs (AMD EPYC).", "Together these used 5.0 vCPU-hours."]}}